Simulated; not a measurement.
{"formula": "CrPSeS3", "space_group": "C2/m", "property": "electronic permittivity and Born charges", "method": {"name": "HSE06 perturbation theory, with the ions held, on the structure from r²SCAN+rVV10, in its magnetic order", "program": "dft", "known_error": "In our tests of HSE06 on 15 magnetic insulators, beside four in which it gave no value or didn't finish, the electronic permittivity was typically 6% from the measured one, and no crystal's mean error was much over 10%, except in two compounds of Eu, whose values were 20 and 51% too high, but no tested crystal was made of layers or chains."}, "notes": ["The indices and the reflectance, at normal incidence, hold well below the gap and above the vibrations, and the polarisability is by Clausius and Mossotti's relation. A single permittivity is a mean over directions, and the single index and the reflectance follow from the mean electronic permittivity. The principal indices are listed lowest first, and the birefringence is their spread.", "Tensors have x along a and y in the plane of a and b, and a Born tensor is that of the atom at its site's listed position, with a row for each direction of the field. An element's sites are numbered in the structure's order.", "The structure's stability wasn't tested in HSE06.", "The remaining notes are on the crystal's structure and ground state.", "Without a U, the gap in r²SCAN+rVV10 of a compound with moments on an open d shell can be several times too narrow.", "r²SCAN+rVV10 can choose the wrong magnetic order, or give one to a crystal that really has none."], "caution": "Some of these results are doubtful; see the notes after them.", "structure": {"cell": {"a": 11.202, "b": 7.388, "c": 6.185, "beta": 90.9}, "sites": [["Cr", "4g", 0, 0.24, 0], ["P", "4i", 0.1979, 0, 0.837], ["Se", "4i", 0.3978, 0, 0.7947], ["S", "4i", 0.1262, 0, 0.1467], ["S", "8j", 0.1347, 0.2312, 0.7042]], "relaxed_in": "r²SCAN+rVV10", "starting_structure": "a calculated one from the Open Quantum Materials Database"}, "values": {"electronic_permittivity": 6.36, "refractive_index": 2.52, "principal_refractive_indices": [2.099, 2.636, 2.781], "birefringence": 0.682, "reflectance_below_the_gap": 0.187, "electronic_polarisability_Å3_per_formula_unit": 19.6, "electronic_permittivity_tensor": [[7.72, 0, -0.23], [0, 6.95, 0], [-0.23, 0, 4.42]], "born_charges_e": [{"site": "Cr", "mean": 1.94, "tensor": [[2.1, 0, -0.07], [0, 2.86, 0], [-0.38, 0, 0.87]]}, {"site": "P", "mean": 2.65, "tensor": [[4.38, 0, -0.59], [0, 2.78, 0], [-0.05, 0, 0.8]]}, {"site": "Se", "mean": -1.17, "tensor": [[-2.22, 0, -0.41], [0, -1.17, 0], [-0.24, 0, -0.11]]}, {"site": "S1", "mean": -1.03, "tensor": [[-1.18, 0, 0.17], [0, -1.58, 0], [0.27, 0, -0.34]]}, {"site": "S2", "mean": -1.2, "tensor": [[-1.54, 0.54, 0.45], [0.57, -1.44, 0.15], [0.2, 0.14, -0.61]]}]}, "ground_state": {"method": "r²SCAN+rVV10", "program": "dft", "energy_above_hull_meV_per_atom": 0, "magnetic_order": "antiferromagnetic"}, "notes_on_the_results": {"notes": ["Those differ slightly, which adds to the error of any difference between the runs, and can by itself fail a check.", "The field's first k-mesh was too coarse, so HSE06's response is from a finer one.", "Light that passes straight through the layers has indices of 2.636 and 2.776, which differ by 0.140.", "Where the gap without exact exchange is narrow or closed, as it is here, HSE06's electronic permittivity can be far off."]}, "run_times": {"this_property": ["HSE06 single point (24 atoms, 12 k-points, spin-polarised): 31 s on 16 vCPUs (AMD EPYC).", "HSE06 DFPT permittivity and Born charges with their ground state (24 atoms, 12 k-points, spin-polarised): 44 min on 32 vCPUs (AMD EPYC).", "PBEsol+U single point (24 atoms, 16 k-points, spin-polarised): 17 s on 4 vCPUs (AMD EPYC).", "PBEsol+U single point (24 atoms, 72 k-points, spin-polarised): 15 s on 16 vCPUs (Intel Xeon).", "PBEsol+U single point with band energies, 2 runs (24 atoms, 72 k-points, spin-polarised): 38 s (bands at 22 k-points) and 44 s (bands at 75 k-points) on 16 vCPUs.", "PBEsol+U DFPT permittivity and Born charges with their ground state (24 atoms, 12 k-points, spin-polarised): 3.4 min on 16 vCPUs (AMD EPYC).", "PBEsol+U DFPT permittivity and Born charges with their ground state (24 atoms, 48 k-points, further k-points of its own for the field's response, spin-polarised): 1.8 min on 16 vCPUs (AMD EPYC).", "HSE06 DFPT permittivity and Born charges with their ground state (24 atoms, 36 k-points, further k-points of its own for the field's response, spin-polarised): 15 min on 32 vCPUs (AMD EPYC).", "Together these used 34 vCPU-hours."]}}